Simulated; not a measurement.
{"material": "amorphous TiO₂ on GaN", "family": "amorphous insulators on GaN and silicon carbide", "design": {"channel": "GaN", "host": "Ti", "guest": null, "share": 0.4, "nitrogen": 0}, "what": "one periodic stack of amorphous TiO₂ and GaN(0001), with two interfaces", "formula": "Ga120Ti36H18N120O81", "method": "Quenched from the melt with the learned potential PET-MAD, and partly relaxed in r²SCAN with the channel's inner planes held. The barriers use this stack's line-up, HSE06 edges for the channel, and dielectric-dependent PBE0 edges for the vibrating glass. The channel is two mirrored halves, whose backs are capped with hydrogen and face each other across a gap.", "check_against_measurements": {"summary": "Barriers for holes were compared with 18 photoemission values from three groups, mostly of simple oxides on GaN. A change of insulator within one group's values was 0.63 eV off, against 1.03 eV for predicting no change, but among the metal oxides alone it was hardly better than predicting no change. Barriers for electrons failed the same check (1.6 eV off, no better than no change), and oxynitrides, the interface's own dipole and the other properties are unchecked.", "properties": {"barrier for holes": {"bar": "missed, with an error in a change of 0.63 eV, where 0.5 was allowed and predicting no change gives 1.03", "least_change_taken_as_resolved": "0.65 eV"}}, "failed": {"barrier for electrons": "an error in a change of 1.63 eV, against a bar of 0.50 and 1.60 for predicting no change"}}, "caveats": ["The hybrid's gaps of these glasses can miss those of real films by about 2 eV either way. Silica's is 9.9 eV against a measured 8.9 (Afanas'ev and Stesmans, 2000), and MgO's barriers on GaN are 2.3 eV for holes and 0.1 for electrons, against a measured 1.2 and 2.8 (Supardan and colleagues, 2019)."], "caution": "Some of these results are doubtful; see the notes after them.", "against_photoemission": "In this design's mean, the insulator's conduction edge over the channel's valence edge is 0.48 eV above one group's measured value, and the barrier for holes is 0.53 eV above one group's measured value.", "quench_ps": 14.4, "barriers_ev": {"electrons": 0.505, "holes": 1.002}, "r2scan_gap_at_one_k_point_ev": 2.327, "largest_force_left_ev_angstrom": 0.154, "structure_from_learned_potential": {"lattice_angstrom": [[9.567, 5.524, 0.0], [-9.567, 5.524, 0.0], [0.0, 0.0, 45.566]], "sites_fractional": [["Ga", 0.995, 0.4933, 0.6162], ["Ga", 0.1651, 0.8282, 0.6155], ["Ga", 0.9943, 0.9992, 0.6162], ["Ga", 0.164, 0.3282, 0.6137], ["Ga", 0.3251, 0.6592, 0.6164], ["Ga", 0.3314, 0.1637, 0.6133], ["Ga", 0.4954, 0.4959, 0.6164], ["Ga", 0.66, 0.8281, 0.6148], ["Ga", 0.4965, 0.9997, 0.6137], ["Ga", 0.6652, 0.3322, 0.6142], ["Ga", 0.8278, 0.6655, 0.6171], ["Ga", 0.8251, 0.1597, 0.6159], ["N", 0.1598, 0.6588, 0.6014], ["N", 0.3286, 0.9957, 0.6006], ["N", 0.1629, 0.1613, 0.6009], ["N", 0.3312, 0.4977, 0.6014], ["N", 0.4913, 0.828, 0.6019], ["N", 0.4991, 0.333, 0.601], ["N", 0.661, 0.6626, 0.6015], ["N", 0.8264, 0.995, 0.6013], ["N", 0.6635, 0.1647, 0.6002], ["N", 0.833, 0.5019, 0.602], ["N", 0.9976, 0.8321, 0.6035], ["N", 0.9945, 0.3256, 0.6017], ["Ga", 0.1658, 0.6653, 0.5589], ["Ga", 0.3327, 0.9992, 0.5582], ["Ga", 0.1659, 0.1658, 0.5584], ["Ga", 0.3339, 0.5004, 0.5588], ["Ga", 0.4986, 0.8322, 0.5589], ["Ga", 0.5004, 0.3341, 0.5584], ["Ga", 0.666, 0.6658, 0.5589], ["Ga", 0.8324, 0.9996, 0.5587], ["Ga", 0.6668, 0.1666, 0.5581], ["Ga", 0.834, 0.5011, 0.5591], ["Ga", 0.9996, 0.8333, 0.5597], ["Ga", 0.9989, 0.3323, 0.5589], ["N", 0.0, 0.5, 0.5447], ["N", 0.1667, 0.8333, 0.5447], ["N", 0.0, 0.0, 0.5447], ["N", 0.1667, 0.3333, 0.5447], ["N", 0.3333, 0.6667, 0.5447], ["N", 0.3333, 0.1667, 0.5447], ["N", 0.5, 0.5, 0.5447], ["N", 0.6667, 0.8333, 0.5447], ["N", 0.5, 0.0, 0.5447], ["N", 0.6667, 0.3333, 0.5447], ["N", 0.8333, 0.6667, 0.5447], ["N", 0.8333, 0.1667, 0.5447], ["Ga", 0.0, 0.5, 0.5018], ["Ga", 0.1667, 0.8333, 0.5018], ["Ga", 0.0, 0.0, 0.5018], ["Ga", 0.1667, 0.3333, 0.5018], ["Ga", 0.3333, 0.6667, 0.5018], ["Ga", 0.3333, 0.1667, 0.5018], ["Ga", 0.5, 0.5, 0.5018], ["Ga", 0.6667, 0.8333, 0.5018], ["Ga", 0.5, 0.0, 0.5018], ["Ga", 0.6667, 0.3333, 0.5018], ["Ga", 0.8333, 0.6667, 0.5018], ["Ga", 0.8333, 0.1667, 0.5018], ["N", 0.1667, 0.6667, 0.4877], ["N", 0.3333, 1.0, 0.4877], ["N", 0.1667, 0.1667, 0.4877], ["N", 0.3333, 0.5, 0.4877], ["N", 0.5, 0.8333, 0.4877], ["N", 0.5, 0.3333, 0.4877], ["N", 0.6667, 0.6667, 0.4877], ["N", 0.8333, 1.0, 0.4877], ["N", 0.6667, 0.1667, 0.4877], ["N", 0.8333, 0.5, 0.4877], ["N", 0.0, 0.8333, 0.4877], ["N", 1.0, 0.3333, 0.4877], ["Ga", 0.1667, 0.6667, 0.4448], ["Ga", 0.3333, 1.0, 0.4448], ["Ga", 0.1667, 0.1667, 0.4448], ["Ga", 0.3333, 0.5, 0.4448], ["Ga", 0.5, 0.8333, 0.4448], ["Ga", 0.5, 0.3333, 0.4448], ["Ga", 0.6667, 0.6667, 0.4448], ["Ga", 0.8333, 1.0, 0.4448], ["Ga", 0.6667, 0.1667, 0.4448], ["Ga", 0.8333, 0.5, 0.4448], ["Ga", 0.0, 0.8333, 0.4448], ["Ga", 1.0, 0.3333, 0.4448], ["N", 0.0, 0.5, 0.4307], ["N", 0.1667, 0.8333, 0.4307], ["N", 0.0, 0.0, 0.4307], ["N", 0.1667, 0.3333, 0.4307], ["N", 0.3333, 0.6667, 0.4307], ["N", 0.3333, 0.1667, 0.4307], ["N", 0.5, 0.5, 0.4307], ["N", 0.6667, 0.8333, 0.4307], ["N", 0.5, 0.0, 0.4307], ["N", 0.6667, 0.3333, 0.4307], ["N", 0.8333, 0.6667, 0.4307], ["N", 0.8333, 0.1667, 0.4307], ["Ga", 0.0, 0.5, 0.3878], ["Ga", 0.1667, 0.8333, 0.3878], ["Ga", 0.0, 0.0, 0.3878], ["Ga", 0.1667, 0.3333, 0.3878], ["Ga", 0.3333, 0.6667, 0.3878], ["Ga", 0.3333, 0.1667, 0.3878], ["Ga", 0.5, 0.5, 0.3878], ["Ga", 0.6667, 0.8333, 0.3878], ["Ga", 0.5, 0.0, 0.3878], ["Ga", 0.6667, 0.3333, 0.3878], ["Ga", 0.8333, 0.6667, 0.3878], ["Ga", 0.8333, 0.1667, 0.3878], ["N", 0.1667, 0.6667, 0.3737], ["N", 0.3333, 1.0, 0.3737], ["N", 0.1667, 0.1667, 0.3737], ["N", 0.3333, 0.5, 0.3737], ["N", 0.5, 0.8333, 0.3737], ["N", 0.5, 0.3333, 0.3737], ["N", 0.6667, 0.6667, 0.3737], ["N", 0.8333, 1.0, 0.3737], ["N", 0.6667, 0.1667, 0.3737], ["N", 0.8333, 0.5, 0.3737], ["N", 0.0, 0.8333, 0.3737], ["N", 1.0, 0.3333, 0.3737], ["H", 0.3333, 1.0, 0.3513], ["H", 0.1667, 0.1667, 0.3513], ["H", 0.3333, 0.5, 0.3513], ["H", 0.5, 0.8333, 0.3513], ["H", 0.6667, 0.6667, 0.3513], ["H", 0.6667, 0.1667, 0.3513], ["H", 0.8333, 0.5, 0.3513], ["H", 0.0, 0.8333, 0.3513], ["H", 1.0, 0.3333, 0.3513], ["Ga", 0.9996, 0.5025, 0.999], ["Ga", 0.1647, 0.8339, 0.0012], ["Ga", 0.0013, 0.0072, 0.0008], ["Ga", 0.1683, 0.3375, 0.9997], ["Ga", 0.3297, 0.6677, 0.0007], ["Ga", 0.3328, 0.1709, 0.0013], ["Ga", 0.4996, 0.5027, 0.0008], ["Ga", 0.6663, 0.8354, 0.9999], ["Ga", 0.4959, 0.0032, 0.9996], ["Ga", 0.6651, 0.3341, 0.0012], ["Ga", 0.8315, 0.6654, 0.0001], ["Ga", 0.8292, 0.1676, 0.0009], ["N", 0.1639, 0.6673, 0.0149], ["N", 0.3302, 0.0024, 0.0146], ["N", 0.1678, 0.1724, 0.0154], ["N", 0.3334, 0.5033, 0.0146], ["N", 0.4981, 0.8361, 0.013], ["N", 0.4999, 0.3365, 0.0148], ["N", 0.6669, 0.669, 0.014], ["N", 0.832, 0.0019, 0.0141], ["N", 0.6618, 0.1666, 0.0151], ["N", 0.8333, 0.4997, 0.0146], ["N", 0.9972, 0.8358, 0.0131], ["N", 0.9997, 0.3351, 0.013], ["Ga", 0.166, 0.6663, 0.0572], ["Ga", 0.3334, 0.0004, 0.0571], ["Ga", 0.1672, 0.1678, 0.0574], ["Ga", 0.3333, 0.5, 0.0571], ["Ga", 0.4998, 0.8339, 0.0564], ["Ga", 0.5002, 0.3338, 0.0573], ["Ga", 0.6668, 0.6669, 0.0568], ["Ga", 0.8332, 0.0003, 0.0569], ["Ga", 0.6658, 0.1665, 0.0573], ["Ga", 0.8337, 0.4998, 0.057], ["Ga", 0.9996, 0.8337, 0.0566], ["Ga", 0.0004, 0.3339, 0.0564], ["N", 0.0, 0.5, 0.071], ["N", 0.1667, 0.8333, 0.071], ["N", 0.0, 0.0, 0.071], ["N", 0.1667, 0.3333, 0.071], ["N", 0.3333, 0.6667, 0.071], ["N", 0.3333, 0.1667, 0.071], ["N", 0.5, 0.5, 0.071], ["N", 0.6667, 0.8333, 0.071], ["N", 0.5, 0.0, 0.071], ["N", 0.6667, 0.3333, 0.071], ["N", 0.8333, 0.6667, 0.071], ["N", 0.8333, 0.1667, 0.071], ["Ga", 0.0, 0.5, 0.114], ["Ga", 0.1667, 0.8333, 0.114], ["Ga", 0.0, 0.0, 0.114], ["Ga", 0.1667, 0.3333, 0.114], ["Ga", 0.3333, 0.6667, 0.114], ["Ga", 0.3333, 0.1667, 0.114], ["Ga", 0.5, 0.5, 0.114], ["Ga", 0.6667, 0.8333, 0.114], ["Ga", 0.5, 0.0, 0.114], ["Ga", 0.6667, 0.3333, 0.114], ["Ga", 0.8333, 0.6667, 0.114], ["Ga", 0.8333, 0.1667, 0.114], ["N", 0.1667, 0.6667, 0.128], ["N", 0.3333, 1.0, 0.128], ["N", 0.1667, 0.1667, 0.128], ["N", 0.3333, 0.5, 0.128], ["N", 0.5, 0.8333, 0.128], ["N", 0.5, 0.3333, 0.128], ["N", 0.6667, 0.6667, 0.128], ["N", 0.8333, 1.0, 0.128], ["N", 0.6667, 0.1667, 0.128], ["N", 0.8333, 0.5, 0.128], ["N", 0.0, 0.8333, 0.128], ["N", 1.0, 0.3333, 0.128], ["Ga", 0.1667, 0.6667, 0.171], ["Ga", 0.3333, 1.0, 0.171], ["Ga", 0.1667, 0.1667, 0.171], ["Ga", 0.3333, 0.5, 0.171], ["Ga", 0.5, 0.8333, 0.171], ["Ga", 0.5, 0.3333, 0.171], ["Ga", 0.6667, 0.6667, 0.171], ["Ga", 0.8333, 1.0, 0.171], ["Ga", 0.6667, 0.1667, 0.171], ["Ga", 0.8333, 0.5, 0.171], ["Ga", 0.0, 0.8333, 0.171], ["Ga", 1.0, 0.3333, 0.171], ["N", 0.0, 0.5, 0.185], ["N", 0.1667, 0.8333, 0.185], ["N", 0.0, 0.0, 0.185], ["N", 0.1667, 0.3333, 0.185], ["N", 0.3333, 0.6667, 0.185], ["N", 0.3333, 0.1667, 0.185], ["N", 0.5, 0.5, 0.185], ["N", 0.6667, 0.8333, 0.185], ["N", 0.5, 0.0, 0.185], ["N", 0.6667, 0.3333, 0.185], ["N", 0.8333, 0.6667, 0.185], ["N", 0.8333, 0.1667, 0.185], ["Ga", 0.0, 0.5, 0.228], ["Ga", 0.1667, 0.8333, 0.228], ["Ga", 0.0, 0.0, 0.228], ["Ga", 0.1667, 0.3333, 0.228], ["Ga", 0.3333, 0.6667, 0.228], ["Ga", 0.3333, 0.1667, 0.228], ["Ga", 0.5, 0.5, 0.228], ["Ga", 0.6667, 0.8333, 0.228], ["Ga", 0.5, 0.0, 0.228], ["Ga", 0.6667, 0.3333, 0.228], ["Ga", 0.8333, 0.6667, 0.228], ["Ga", 0.8333, 0.1667, 0.228], ["N", 0.1667, 0.6667, 0.242], ["N", 0.3333, 1.0, 0.242], ["N", 0.1667, 0.1667, 0.242], ["N", 0.3333, 0.5, 0.242], ["N", 0.5, 0.8333, 0.242], ["N", 0.5, 0.3333, 0.242], ["N", 0.6667, 0.6667, 0.242], ["N", 0.8333, 1.0, 0.242], ["N", 0.6667, 0.1667, 0.242], ["N", 0.8333, 0.5, 0.242], ["N", 0.0, 0.8333, 0.242], ["N", 1.0, 0.3333, 0.242], ["H", 0.3333, 1.0, 0.2644], ["H", 0.1667, 0.1667, 0.2644], ["H", 0.3333, 0.5, 0.2644], ["H", 0.5, 0.8333, 0.2644], ["H", 0.6667, 0.6667, 0.2644], ["H", 0.6667, 0.1667, 0.2644], ["H", 0.8333, 0.5, 0.2644], ["H", 0.0, 0.8333, 0.2644], ["H", 1.0, 0.3333, 0.2644], ["O", 0.1734, 0.1513, 0.6979], ["Ti", 0.9743, 0.1058, 0.6888], ["O", 0.7965, 0.6556, 0.8617], ["O", 0.0027, 0.5195, 0.9583], ["O", 0.9836, 0.6137, 0.9102], ["O", 0.766, 0.2956, 0.9117], ["O", 0.4698, 0.1681, 0.9143], ["O", 0.4498, 0.2752, 0.7011], ["O", 0.2918, 0.4374, 0.7021], ["O", 0.4655, 0.2244, 0.7546], ["O", 0.7497, 0.9771, 0.7612], ["O", 0.9663, 0.9688, 0.7171], ["O", 0.348, 0.308, 0.8015], ["Ti", 0.176, 0.1783, 0.9394], ["O", 0.2882, 0.8257, 0.9136], ["Ti", 0.8234, 0.5025, 0.937], ["O", 0.5987, 0.1541, 0.8608], ["O", 0.6373, 0.8216, 0.6553], ["Ti", 0.6765, 0.0692, 0.777], ["O", 0.8464, 0.7886, 0.7599], ["O", 0.3522, 0.3575, 0.9165], ["Ti", 0.5087, 0.3597, 0.9363], ["O", 0.0588, 0.8516, 0.8723], ["O", 0.6584, 0.3372, 0.9602], ["Ti", 0.8168, 0.3148, 0.6756], ["Ti", 0.5184, 0.3261, 0.7901], ["Ti", 0.2827, 0.7689, 0.6815], ["O", 0.6444, 0.8361, 0.8698], ["O", 0.1958, 0.8144, 0.6545], ["O", 0.9443, 0.0122, 0.8607], ["O", 0.7913, 0.2604, 0.7748], ["Ti", 0.4525, 0.7144, 0.8737], ["Ti", 0.0075, 0.9593, 0.8947], ["O", 0.3271, 0.0306, 0.8562], ["Ti", 0.7658, 0.9595, 0.8431], ["O", 0.4964, 0.3541, 0.8586], ["O", 0.8448, 0.1582, 0.8498], ["Ti", 0.1414, 0.9642, 0.7174], ["O", 0.0011, 0.2913, 0.6963], ["Ti", 0.1583, 0.4489, 0.6817], ["O", 0.9976, 0.3522, 0.8815], ["Ti", 0.3769, 0.0405, 0.7716], ["O", 0.157, 0.6082, 0.7051], ["Ti", 0.4685, 0.9911, 0.8331], ["O", 0.8452, 0.6072, 0.8068], ["O", 0.6831, 0.3577, 0.8129], ["O", 0.829, 0.6301, 0.9605], ["Ti", 0.3794, 0.4003, 0.836], ["O", 0.0378, 0.0635, 0.9623], ["Ti", 0.1672, 0.8655, 0.836], ["O", 0.3007, 0.6368, 0.9606], ["Ti", 0.6735, 0.8427, 0.9218], ["O", 0.6895, 0.3297, 0.654], ["O", 0.1882, 0.8287, 0.9612], ["Ti", 0.8205, 0.4395, 0.782], ["O", 0.2248, 0.5497, 0.9109], ["O", 0.655, 0.5081, 0.7055], ["O", 0.7874, 0.1633, 0.9621], ["O", 0.5049, 0.998, 0.7593], ["Ti", 0.649, 0.628, 0.6791], ["O", 0.6565, 0.9982, 0.9156], ["O", 0.8301, 0.4504, 0.8593], ["O", 0.5072, 0.0172, 0.6545], ["Ti", 0.7004, 0.5076, 0.837], ["Ti", 0.1678, 0.6508, 0.934], ["O", 0.9842, 0.5621, 0.7611], ["Ti", 0.7863, 0.8769, 0.733], ["O", 0.4652, 0.1451, 0.8051], ["O", 0.4826, 0.0245, 0.959], ["O", 0.3544, 0.1783, 0.6532], ["O", 0.5691, 0.511, 0.8135], ["Ti", 0.9965, 0.5951, 0.7226], ["O", 0.496, 0.677, 0.9129], ["Ti", 0.3076, 0.9686, 0.935], ["O", 0.1892, 0.3346, 0.6539], ["Ti", 0.8816, 0.7855, 0.7975], ["O", 0.1783, 0.0171, 0.9187], ["O", 0.7974, 0.6742, 0.6565], ["O", 0.3128, 0.8978, 0.8075], ["O", 0.3087, 0.9815, 0.6994], ["Ti", 0.6593, 0.1405, 0.9368], ["Ti", 0.4634, 0.184, 0.8743], ["O", 0.4067, 0.5752, 0.8496], ["O", 0.7904, 0.1449, 0.6566], ["O", 0.9756, 0.0311, 0.655], ["Ti", 0.9548, 0.6476, 0.8716], ["O", 0.6581, 0.7407, 0.711], ["Ti", 0.3366, 0.5066, 0.9343], ["O", 0.0387, 0.771, 0.7135], ["O", 0.981, 0.4476, 0.6562], ["O", 0.4904, 0.4936, 0.9601], ["O", 0.0878, 0.6812, 0.8435], ["O", 0.6248, 0.1929, 0.7024], ["Ti", 0.622, 0.3485, 0.722], ["O", 0.6706, 0.8316, 0.96], ["O", 0.0613, 0.8951, 0.8107], ["O", 0.2895, 0.633, 0.6572], ["Ti", 0.321, 0.3107, 0.6813], ["O", 0.7795, 0.0138, 0.7031], ["O", 0.6837, 0.439, 0.7605], ["Ti", 0.6286, 0.9537, 0.6774], ["O", 0.4912, 0.4922, 0.6576], ["O", 0.0662, 0.1572, 0.9044], ["Ti", 0.0327, 0.2191, 0.8682], ["O", 0.8386, 0.4331, 0.7097], ["O", 0.3355, 0.1842, 0.9605], ["Ti", 0.8144, 0.2905, 0.8733], ["O", 0.7831, 0.8569, 0.8152], ["O", 0.1968, 0.3502, 0.9587], ["O", 0.1978, 0.2985, 0.8493], ["O", 0.4115, 0.8403, 0.8567], ["O", 0.8471, 0.859, 0.913], ["O", 0.6608, 0.4718, 0.9157], ["Ti", 0.4535, 0.1236, 0.6796], ["O", 0.2035, 0.9843, 0.7537], ["O", 0.4639, 0.849, 0.6962], ["O", 0.6293, 0.9968, 0.8163]]}, "structure_after_r2scan": {"lattice_angstrom": [[9.567, 5.524, 0.0], [-9.567, 5.524, 0.0], [0.0, 0.0, 45.566]], "sites_fractional": [["Ga", 0.9985, 0.4947, 0.6162], ["Ga", 0.1685, 0.8294, 0.6159], ["Ga", 0.9978, 0.001, 0.616], ["Ga", 0.1681, 0.3299, 0.6139], ["Ga", 0.3284, 0.6608, 0.6163], ["Ga", 0.3351, 0.1653, 0.6136], ["Ga", 0.4995, 0.4979, 0.6166], ["Ga", 0.6633, 0.8303, 0.6146], ["Ga", 0.4999, 0.0013, 0.6139], ["Ga", 0.6691, 0.3341, 0.6143], ["Ga", 0.8316, 0.6674, 0.6168], ["Ga", 0.8282, 0.1612, 0.6157], ["N", 0.163, 0.6603, 0.6015], ["N", 0.3318, 0.9972, 0.6009], ["N", 0.1669, 0.1632, 0.6011], ["N", 0.3348, 0.4993, 0.6015], ["N", 0.4944, 0.8298, 0.602], ["N", 0.5026, 0.3348, 0.6012], ["N", 0.6643, 0.6645, 0.6015], ["N", 0.8299, 0.9969, 0.6012], ["N", 0.6667, 0.1667, 0.6002], ["N", 0.8365, 0.5036, 0.602], ["N", 0.0014, 0.8341, 0.6034], ["N", 0.9982, 0.3269, 0.6018], ["Ga", 0.1662, 0.6656, 0.5589], ["Ga", 0.333, 0.9994, 0.5584], ["Ga", 0.1664, 0.166, 0.5585], ["Ga", 0.3343, 0.5006, 0.5588], ["Ga", 0.4988, 0.8325, 0.5589], ["Ga", 0.5008, 0.3344, 0.5586], ["Ga", 0.6662, 0.666, 0.5589], ["Ga", 0.833, 1.0, 0.5587], ["Ga", 0.667, 0.1669, 0.5582], ["Ga", 0.8344, 0.5012, 0.5591], ["Ga", 0.0002, 0.8334, 0.5597], ["Ga", 0.9994, 0.3324, 0.5589], ["N", 0.0, 0.5, 0.5447], ["N", 0.1667, 0.8333, 0.5447], ["N", 0.0, 0.0, 0.5447], ["N", 0.1667, 0.3333, 0.5447], ["N", 0.3333, 0.6667, 0.5447], ["N", 0.3333, 0.1667, 0.5447], ["N", 0.5, 0.5, 0.5447], ["N", 0.6667, 0.8333, 0.5447], ["N", 0.5, 0.0, 0.5447], ["N", 0.6667, 0.3333, 0.5447], ["N", 0.8333, 0.6667, 0.5447], ["N", 0.8333, 0.1667, 0.5447], ["Ga", 0.0, 0.5, 0.5018], ["Ga", 0.1667, 0.8333, 0.5018], ["Ga", 0.0, 0.0, 0.5018], ["Ga", 0.1667, 0.3333, 0.5018], ["Ga", 0.3333, 0.6667, 0.5018], ["Ga", 0.3333, 0.1667, 0.5018], ["Ga", 0.5, 0.5, 0.5018], ["Ga", 0.6667, 0.8333, 0.5018], ["Ga", 0.5, 0.0, 0.5018], ["Ga", 0.6667, 0.3333, 0.5018], ["Ga", 0.8333, 0.6667, 0.5018], ["Ga", 0.8333, 0.1667, 0.5018], ["N", 0.1667, 0.6667, 0.4877], ["N", 0.3333, 1.0, 0.4877], ["N", 0.1667, 0.1667, 0.4877], ["N", 0.3333, 0.5, 0.4877], ["N", 0.5, 0.8333, 0.4877], ["N", 0.5, 0.3333, 0.4877], ["N", 0.6667, 0.6667, 0.4877], ["N", 0.8333, 1.0, 0.4877], ["N", 0.6667, 0.1667, 0.4877], ["N", 0.8333, 0.5, 0.4877], ["N", 0.0, 0.8333, 0.4877], ["N", 1.0, 0.3333, 0.4877], ["Ga", 0.1667, 0.6667, 0.4448], ["Ga", 0.3333, 1.0, 0.4448], ["Ga", 0.1667, 0.1667, 0.4448], ["Ga", 0.3333, 0.5, 0.4448], ["Ga", 0.5, 0.8333, 0.4448], ["Ga", 0.5, 0.3333, 0.4448], ["Ga", 0.6667, 0.6667, 0.4448], ["Ga", 0.8333, 1.0, 0.4448], ["Ga", 0.6667, 0.1667, 0.4448], ["Ga", 0.8333, 0.5, 0.4448], ["Ga", 0.0, 0.8333, 0.4448], ["Ga", 1.0, 0.3333, 0.4448], ["N", 0.0, 0.5, 0.4307], ["N", 0.1667, 0.8333, 0.4307], ["N", 0.0, 0.0, 0.4307], ["N", 0.1667, 0.3333, 0.4307], ["N", 0.3333, 0.6667, 0.4307], ["N", 0.3333, 0.1667, 0.4307], ["N", 0.5, 0.5, 0.4307], ["N", 0.6667, 0.8333, 0.4307], ["N", 0.5, 0.0, 0.4307], ["N", 0.6667, 0.3333, 0.4307], ["N", 0.8333, 0.6667, 0.4307], ["N", 0.8333, 0.1667, 0.4307], ["Ga", 0.0, 0.5, 0.3878], ["Ga", 0.1667, 0.8333, 0.3878], ["Ga", 0.0, 0.0, 0.3878], ["Ga", 0.1667, 0.3333, 0.3878], ["Ga", 0.3333, 0.6667, 0.3878], ["Ga", 0.3333, 0.1667, 0.3878], ["Ga", 0.5, 0.5, 0.3878], ["Ga", 0.6667, 0.8333, 0.3878], ["Ga", 0.5, 0.0, 0.3878], ["Ga", 0.6667, 0.3333, 0.3878], ["Ga", 0.8333, 0.6667, 0.3878], ["Ga", 0.8333, 0.1667, 0.3878], ["N", 0.1667, 0.6667, 0.3737], ["N", 0.3333, 1.0, 0.3737], ["N", 0.1667, 0.1667, 0.3737], ["N", 0.3333, 0.5, 0.3737], ["N", 0.5, 0.8333, 0.3737], ["N", 0.5, 0.3333, 0.3737], ["N", 0.6667, 0.6667, 0.3737], ["N", 0.8333, 1.0, 0.3737], ["N", 0.6667, 0.1667, 0.3737], ["N", 0.8333, 0.5, 0.3737], ["N", 0.0, 0.8333, 0.3737], ["N", 1.0, 0.3333, 0.3737], ["H", 0.3333, 1.0, 0.3513], ["H", 0.1667, 0.1667, 0.3513], ["H", 0.3333, 0.5, 0.3513], ["H", 0.5, 0.8333, 0.3513], ["H", 0.6667, 0.6667, 0.3513], ["H", 0.6667, 0.1667, 0.3513], ["H", 0.8333, 0.5, 0.3513], ["H", 0.0, 0.8333, 0.3513], ["H", 1.0, 0.3333, 0.3513], ["Ga", 0.0014, 0.5021, 0.9994], ["Ga", 0.1675, 0.8334, 0.001], ["Ga", 0.0037, 0.007, 0.0007], ["Ga", 0.1706, 0.3372, 0.9996], ["Ga", 0.3321, 0.667, 0.0008], ["Ga", 0.3354, 0.1713, 0.0013], ["Ga", 0.5021, 0.5029, 0.0008], ["Ga", 0.6681, 0.835, 0.0001], ["Ga", 0.4983, 0.003, 0.9996], ["Ga", 0.6675, 0.3339, 0.0011], ["Ga", 0.8336, 0.6656, 1.0], ["Ga", 0.8313, 0.1674, 0.001], ["N", 0.1663, 0.6669, 0.0149], ["N", 0.3326, 0.0024, 0.0144], ["N", 0.1703, 0.1725, 0.0153], ["N", 0.3357, 0.5027, 0.0146], ["N", 0.5, 0.8359, 0.0131], ["N", 0.5026, 0.3368, 0.0147], ["N", 0.6692, 0.669, 0.0141], ["N", 0.8342, 0.0017, 0.0141], ["N", 0.6641, 0.1665, 0.015], ["N", 0.8351, 0.5, 0.0146], ["N", 0.0001, 0.8358, 0.013], ["N", 0.0019, 0.3347, 0.013], ["Ga", 0.1663, 0.6663, 0.0572], ["Ga", 0.3336, 0.0005, 0.057], ["Ga", 0.1674, 0.1679, 0.0573], ["Ga", 0.3335, 0.5, 0.0571], ["Ga", 0.5, 0.8339, 0.0565], ["Ga", 0.5005, 0.3338, 0.0572], ["Ga", 0.6671, 0.6669, 0.0569], ["Ga", 0.8334, 0.0002, 0.0569], ["Ga", 0.6659, 0.1665, 0.0572], ["Ga", 0.8338, 0.4998, 0.057], ["Ga", 0.9999, 0.8336, 0.0565], ["Ga", 0.0007, 0.3339, 0.0564], ["N", 0.0, 0.5, 0.071], ["N", 0.1667, 0.8333, 0.071], ["N", 0.0, 0.0, 0.071], ["N", 0.1667, 0.3333, 0.071], ["N", 0.3333, 0.6667, 0.071], ["N", 0.3333, 0.1667, 0.071], ["N", 0.5, 0.5, 0.071], ["N", 0.6667, 0.8333, 0.071], ["N", 0.5, 0.0, 0.071], ["N", 0.6667, 0.3333, 0.071], ["N", 0.8333, 0.6667, 0.071], ["N", 0.8333, 0.1667, 0.071], ["Ga", 0.0, 0.5, 0.114], ["Ga", 0.1667, 0.8333, 0.114], ["Ga", 0.0, 0.0, 0.114], ["Ga", 0.1667, 0.3333, 0.114], ["Ga", 0.3333, 0.6667, 0.114], ["Ga", 0.3333, 0.1667, 0.114], ["Ga", 0.5, 0.5, 0.114], ["Ga", 0.6667, 0.8333, 0.114], ["Ga", 0.5, 0.0, 0.114], ["Ga", 0.6667, 0.3333, 0.114], ["Ga", 0.8333, 0.6667, 0.114], ["Ga", 0.8333, 0.1667, 0.114], ["N", 0.1667, 0.6667, 0.128], ["N", 0.3333, 1.0, 0.128], ["N", 0.1667, 0.1667, 0.128], ["N", 0.3333, 0.5, 0.128], ["N", 0.5, 0.8333, 0.128], ["N", 0.5, 0.3333, 0.128], ["N", 0.6667, 0.6667, 0.128], ["N", 0.8333, 1.0, 0.128], ["N", 0.6667, 0.1667, 0.128], ["N", 0.8333, 0.5, 0.128], ["N", 0.0, 0.8333, 0.128], ["N", 1.0, 0.3333, 0.128], ["Ga", 0.1667, 0.6667, 0.171], ["Ga", 0.3333, 1.0, 0.171], ["Ga", 0.1667, 0.1667, 0.171], ["Ga", 0.3333, 0.5, 0.171], ["Ga", 0.5, 0.8333, 0.171], ["Ga", 0.5, 0.3333, 0.171], ["Ga", 0.6667, 0.6667, 0.171], ["Ga", 0.8333, 1.0, 0.171], ["Ga", 0.6667, 0.1667, 0.171], ["Ga", 0.8333, 0.5, 0.171], ["Ga", 0.0, 0.8333, 0.171], ["Ga", 1.0, 0.3333, 0.171], ["N", 0.0, 0.5, 0.185], ["N", 0.1667, 0.8333, 0.185], ["N", 0.0, 0.0, 0.185], ["N", 0.1667, 0.3333, 0.185], ["N", 0.3333, 0.6667, 0.185], ["N", 0.3333, 0.1667, 0.185], ["N", 0.5, 0.5, 0.185], ["N", 0.6667, 0.8333, 0.185], ["N", 0.5, 0.0, 0.185], ["N", 0.6667, 0.3333, 0.185], ["N", 0.8333, 0.6667, 0.185], ["N", 0.8333, 0.1667, 0.185], ["Ga", 0.0, 0.5, 0.228], ["Ga", 0.1667, 0.8333, 0.228], ["Ga", 0.0, 0.0, 0.228], ["Ga", 0.1667, 0.3333, 0.228], ["Ga", 0.3333, 0.6667, 0.228], ["Ga", 0.3333, 0.1667, 0.228], ["Ga", 0.5, 0.5, 0.228], ["Ga", 0.6667, 0.8333, 0.228], ["Ga", 0.5, 0.0, 0.228], ["Ga", 0.6667, 0.3333, 0.228], ["Ga", 0.8333, 0.6667, 0.228], ["Ga", 0.8333, 0.1667, 0.228], ["N", 0.1667, 0.6667, 0.242], ["N", 0.3333, 1.0, 0.242], ["N", 0.1667, 0.1667, 0.242], ["N", 0.3333, 0.5, 0.242], ["N", 0.5, 0.8333, 0.242], ["N", 0.5, 0.3333, 0.242], ["N", 0.6667, 0.6667, 0.242], ["N", 0.8333, 1.0, 0.242], ["N", 0.6667, 0.1667, 0.242], ["N", 0.8333, 0.5, 0.242], ["N", 0.0, 0.8333, 0.242], ["N", 1.0, 0.3333, 0.242], ["H", 0.3333, 1.0, 0.2644], ["H", 0.1667, 0.1667, 0.2644], ["H", 0.3333, 0.5, 0.2644], ["H", 0.5, 0.8333, 0.2644], ["H", 0.6667, 0.6667, 0.2644], ["H", 0.6667, 0.1667, 0.2644], ["H", 0.8333, 0.5, 0.2644], ["H", 0.0, 0.8333, 0.2644], ["H", 1.0, 0.3333, 0.2644], ["O", 0.1839, 0.1522, 0.6983], ["Ti", 0.9867, 0.1064, 0.6894], ["O", 0.8111, 0.6561, 0.8611], ["O", 0.0037, 0.5185, 0.9589], ["O", 0.9886, 0.6123, 0.9109], ["O", 0.7702, 0.2914, 0.9111], ["O", 0.4747, 0.1618, 0.9145], ["O", 0.4606, 0.2785, 0.7015], ["O", 0.3026, 0.4393, 0.7023], ["O", 0.4784, 0.2204, 0.7547], ["O", 0.7644, 0.9788, 0.7614], ["O", 0.9767, 0.9672, 0.7171], ["O", 0.3621, 0.2972, 0.8023], ["Ti", 0.1807, 0.1778, 0.9399], ["O", 0.2886, 0.8221, 0.9132], ["Ti", 0.8252, 0.5026, 0.9375], ["O", 0.6103, 0.1509, 0.8606], ["O", 0.6465, 0.829, 0.655], ["Ti", 0.6864, 0.0681, 0.7766], ["O", 0.8595, 0.7873, 0.7593], ["O", 0.3577, 0.3588, 0.9166], ["Ti", 0.511, 0.3614, 0.9366], ["O", 0.0714, 0.851, 0.8728], ["O", 0.6642, 0.3373, 0.9601], ["Ti", 0.8257, 0.3177, 0.6752], ["Ti", 0.5318, 0.3205, 0.7902], ["Ti", 0.2888, 0.7683, 0.6816], ["O", 0.6605, 0.8377, 0.8686], ["O", 0.2014, 0.8152, 0.6548], ["O", 0.9577, 0.0111, 0.8603], ["O", 0.8003, 0.2583, 0.7736], ["Ti", 0.4703, 0.7173, 0.8718], ["Ti", 0.0151, 0.9566, 0.8951], ["O", 0.3402, 0.0346, 0.8557], ["Ti", 0.7825, 0.9614, 0.8422], ["O", 0.5105, 0.3536, 0.8588], ["O", 0.8598, 0.16, 0.8491], ["Ti", 0.1519, 0.9637, 0.718], ["O", 0.0114, 0.2908, 0.6957], ["Ti", 0.1687, 0.4493, 0.682], ["O", 0.0091, 0.35, 0.8819], ["Ti", 0.3874, 0.0322, 0.7721], ["O", 0.1663, 0.6058, 0.7051], ["Ti", 0.4858, 0.9938, 0.8332], ["O", 0.8573, 0.6059, 0.8062], ["O", 0.6996, 0.3574, 0.813], ["O", 0.8315, 0.6324, 0.9603], ["Ti", 0.3943, 0.3985, 0.836], ["O", 0.0409, 0.0608, 0.9622], ["Ti", 0.1808, 0.8654, 0.8362], ["O", 0.3058, 0.6364, 0.9607], ["Ti", 0.6778, 0.8413, 0.9221], ["O", 0.6995, 0.3362, 0.6541], ["O", 0.193, 0.8254, 0.9612], ["Ti", 0.834, 0.4388, 0.7818], ["O", 0.2206, 0.5433, 0.9124], ["O", 0.6708, 0.5099, 0.7054], ["O", 0.7929, 0.1633, 0.962], ["O", 0.5147, 0.9914, 0.7585], ["Ti", 0.659, 0.6272, 0.6795], ["O", 0.6625, 0.9964, 0.9152], ["O", 0.8436, 0.45, 0.8595], ["O", 0.5131, 0.0201, 0.6545], ["Ti", 0.7133, 0.5061, 0.8369], ["Ti", 0.1677, 0.6502, 0.9348], ["O", 0.9991, 0.5627, 0.7614], ["Ti", 0.797, 0.8762, 0.7331], ["O", 0.4884, 0.1416, 0.8047], ["O", 0.4882, 0.0224, 0.9589], ["O", 0.3628, 0.1805, 0.6535], ["O", 0.5811, 0.5081, 0.8134], ["Ti", 0.0074, 0.5937, 0.723], ["O", 0.4992, 0.6787, 0.9116], ["Ti", 0.3133, 0.9659, 0.9347], ["O", 0.2014, 0.3375, 0.6539], ["Ti", 0.895, 0.7843, 0.797], ["O", 0.1838, 0.0148, 0.9194], ["O", 0.8059, 0.6777, 0.6564], ["O", 0.3244, 0.8985, 0.8072], ["O", 0.3173, 0.9833, 0.6995], ["Ti", 0.6642, 0.1384, 0.9368], ["Ti", 0.4765, 0.183, 0.8747], ["O", 0.421, 0.5746, 0.8485], ["O", 0.7937, 0.1469, 0.6564], ["O", 0.9839, 0.0349, 0.655], ["Ti", 0.968, 0.6475, 0.8717], ["O", 0.6676, 0.7421, 0.7108], ["Ti", 0.3372, 0.5078, 0.9342], ["O", 0.0523, 0.7707, 0.7137], ["O", 0.989, 0.4501, 0.6561], ["O", 0.4962, 0.4952, 0.9602], ["O", 0.1014, 0.6809, 0.8437], ["O", 0.6337, 0.1936, 0.7023], ["Ti", 0.6334, 0.3483, 0.7222], ["O", 0.6706, 0.8287, 0.9601], ["O", 0.0735, 0.8927, 0.8109], ["O", 0.2969, 0.6342, 0.6571], ["Ti", 0.3314, 0.3121, 0.6816], ["O", 0.7911, 0.0151, 0.7031], ["O", 0.6973, 0.4391, 0.7605], ["Ti", 0.6389, 0.958, 0.6777], ["O", 0.5015, 0.4935, 0.6578], ["O", 0.0759, 0.1548, 0.9041], ["Ti", 0.0455, 0.218, 0.8679], ["O", 0.85, 0.4311, 0.7103], ["O", 0.3419, 0.1873, 0.9606], ["Ti", 0.8272, 0.2895, 0.8735], ["O", 0.7969, 0.8573, 0.8142], ["O", 0.1998, 0.348, 0.9588], ["O", 0.211, 0.2983, 0.8493], ["O", 0.4212, 0.8399, 0.8562], ["O", 0.8524, 0.8589, 0.9129], ["O", 0.665, 0.4698, 0.9156], ["Ti", 0.4611, 0.1247, 0.6798], ["O", 0.2149, 0.9817, 0.7542], ["O", 0.4709, 0.8508, 0.6957], ["O", 0.6432, 0.9968, 0.8158]]}, "definitions": "The barrier for holes is the channel's valence edge less the insulator's, and that for electrons is the insulator's conduction edge less the channel's. By our own rule, the glass's valence edge passes over one filled level for every 20 anions, which in oxides usually puts it 0.2 to 0.7 eV under the highest, and with nitrogen can put it further. Its conduction edge passes over up to as many empty levels that are spread over fewer than ten atoms.", "notes_on_the_results": {"known_limit": "Against 12 measured cases on GaN and SiC, ten of this method's conduction edges were within about 0.8 eV, as often high as low. MgO's was about 3 eV too low, and that of an oxide of Al and Ti 1.5 eV too high. So a change in the barrier for electrons between insulators was no better than predicting none. "}, "run_times": ["r²SCAN and HSE06 on the channel's crystal (4 atoms): 11 s on 16 vCPUs (Intel Xeon).", "melt, quench and vibrations of the glass with PET-MAD, 6 runs (105 atoms): 1,273 to 3,228 s each on 4 vCPUs (AMD EPYC, Intel Xeon).", "r²SCAN relaxation of the glass in the DFT code, 6 runs (105 atoms): 143 to 1,404 s each on 16 vCPUs (AMD EPYC, Intel Xeon).", "levels of the glass in the DFT code, once with HSE06 and twice with dielectric-dependent PBE0, 6 runs (105 atoms): 282 to 732 s each on 16 vCPUs (AMD EPYC).", "melt and quench of the insulator on the channel with PET-MAD, 10 runs (285 atoms): 638 to 1,809 s each on 16 vCPUs (AMD EPYC, Intel Xeon).", "r²SCAN relaxation of the stack in the DFT code, 10 runs (375 atoms): 425 to 1,626 s each on 16 vCPUs (AMD EPYC, Intel Xeon)."]}